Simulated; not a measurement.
{"formula": "CaC2O4N4H6", "space_group": "P2_1/c", "property": "relaxed structure and formation energy", "method": {"name": "r²SCAN+rVV10", "program": "dft", "known_error": "On molecular and organic crystals with hydrogen in our tests, none with a Hubbard U, it put 14 formation energies 0.1 eV per atom below their measured enthalpies, and made volumes 5% too small, on average. Its competing phases and elements may have used any of our builds. Put on one zero, their energies agreed within 0.13 meV per atom in nine of ten, but about one magnetic run in fifty ended in another state."}, "notes": ["The hull is built from a list of measured and predicted phases of these elements, in the same method. Most of those were relaxed by a learned potential and then loosely by DFT, which in a few left the potential's cell as it was.", "The formation energy leaves out zero-point energy, which matters with so much hydrogen, and in our tests those of compounds rich in N–H bonds lay 0.06 to 0.19 eV per atom below their measured enthalpies.", "A label such as C1 counts that element's sites, in the structure's order.", "The formation energy is relative to fcc Ca, graphite, O₂ molecules, N₂ molecules and H₂ molecules.", "Our list of phases has no other structure of this formula, so none was compared.", "The gap in r²SCAN+rVV10 is typically 20 to 30% too narrow, by our tests."], "values": {"formation_energy_eV_per_atom": -0.923, "energy_above_hull_meV_per_atom": 138, "cohesive_energy_eV_per_atom": 4.58, "band_gap_eV": 5.18, "gap_is_direct": false, "least_direct_gap_eV": 5.23, "density_g_per_cm3": 1.97, "volume_Å3_per_atom": 9.45, "magnetic_order": "none", "dimensions_of_bonding": 3, "is_polar": false, "nearest_neighbours_Å": {"N–H": 1.02, "C–O": 1.26, "Ca–O": 2.24}, "neighbours": {"Ca": "5 O at 2.24 to 2.42 Å and 2 N at 2.54 and 2.60 Å [distorted CaO₅N₂ pentagonal bipyramid; 2 more N at 3.31 to 3.36 Å]", "C1 and C2": "2 O at 1.26 to 1.27 Å and 1 N at 1.37 to 1.38 Å", "O1": "1 C at 1.27 Å and 2 Ca at 2.36 and 2.42 Å", "O2, O3 and O4": "1 C at 1.26 to 1.27 Å and 1 Ca at 2.24 to 2.38 Å", "N1 and N4": "1 H at 1.02 to 1.03 Å, 1 C at 1.37 to 1.38 Å and 1 N at 1.41 to 1.42 Å (C–N–N 117 to 119°)", "N2 and N3": "2 H at 1.02 Å (108° apart), 1 N at 1.41 to 1.42 Å and 1 Ca at 2.54 to 2.60 Å", "H1 and H6": "1 N at 1.02 to 1.03 Å, facing 1 O at 1.83 to 1.97 Å (N–H···O 148 to 161°)", "H2": "1 N at 1.02 Å, facing 1 O at 2.14 Å (N–H···O 164°)", "H3 and H5": "1 N at 1.02 Å, facing 1 N at 2.33 to 2.39 Å (N–H···N 142 to 154°)", "H4": "1 N at 1.02 Å, facing 1 O at 2.31 Å (N–H···O 144°)"}, "shortest_distances_of_other_pairs_Å": {"Ca–Ca": 3.65}, "lowest_mixture_of_other_formulas": [{"formula": "NH4CH2O2N", "space_group": "Ibam", "share_of_atoms": 0.324, "formation_energy_eV_per_atom": -0.731, "structure_is_from": "the Materials Project"}, {"formula": "CaCO3", "space_group": "Pnma", "share_of_atoms": 0.294, "formation_energy_eV_per_atom": -2.484, "structure_is_from": "the Materials Project"}, {"formula": "NH3", "space_group": "P2_13", "share_of_atoms": 0.157, "formation_energy_eV_per_atom": -0.365, "structure_is_from": "the Materials Project"}, {"formula": "C3H6N6", "space_group": "P2_1/c", "share_of_atoms": 0.147, "formation_energy_eV_per_atom": -0.23}, {"formula": "N2", "space_group": "P4_2/mnm", "share_of_atoms": 0.078, "formation_energy_eV_per_atom": -0.047, "structure_is_from": "the Materials Project"}], "energy_above_that_mixture_meV_per_atom": 138}, "measured": ["Measured at an unlisted temperature: a = 8.310 Å, b = 9.426 Å, c = 9.290 Å and β = 114.24° (Braibanti et al., Acta Crystallographica B 27, 2448, 1971; COD 2106180). The relaxed volume is 3.2% smaller. In the measured cell, the relaxed fractional coordinates put every atom but H within 0.15 Å of its measured place, and every H within 0.59 Å. A measured place of H is often rough, above all where it was found with X-rays, which hardly see H and put it too near the atom that it is bonded to.", "Measured: volume 9.76 Å³/atom (diffraction)."], "structure": {"cell": {"a": 8.025, "b": 9.604, "c": 9.183, "beta": 114.83}, "sites": [["Ca", "4e", 0.203, 0.0254, 0.1883], ["C", "4e", 0.0743, 0.2451, 0.3895], ["C", "4e", 0.4608, 0.7298, 0.6987], ["O", "4e", 0.0339, 0.1388, 0.9335], ["O", "4e", 0.0621, 0.2202, 0.2504], ["O", "4e", 0.4047, 0.6592, 0.7862], ["O", "4e", 0.4583, 0.1545, 0.2614], ["N", "4e", 0.1284, 0.1404, 0.5014], ["N", "4e", 0.2161, 0.0213, 0.4759], ["N", "4e", 0.3026, 0.5742, 0.4816], ["N", "4e", 0.4392, 0.6772, 0.5523], ["H", "4e", 0.1443, 0.1656, 0.6142], ["H", "4e", 0.1929, 0.6192, 0.3905], ["H", "4e", 0.1532, 0.5645, -0.0054], ["H", "4e", 0.3496, 0.0202, 0.5592], ["H", "4e", 0.3529, 0.4978, 0.4342], ["H", "4e", 0.4532, 0.7458, 0.4725]], "relaxed_in": "r²SCAN+rVV10", "before_relaxation": {"source": "a measured one from the Crystallography Open Database", "space_group": "P2_1/c", "cell": {"a": 8.31, "b": 9.426, "c": 9.29, "beta": 114.24}, "sites": [["Ca", "4e", 0.2021, 0.0268, 0.1838], ["C", "4e", 0.0721, 0.2466, 0.3839], ["C", "4e", 0.4637, 0.7262, 0.7003], ["O", "4e", 0.0306, 0.1377, 0.9301], ["O", "4e", 0.0603, 0.2227, 0.2487], ["O", "4e", 0.4006, 0.6589, 0.7805], ["O", "4e", 0.4414, 0.1621, 0.2521], ["N", "4e", 0.1268, 0.1391, 0.4938], ["N", "4e", 0.2131, 0.0186, 0.4663], ["N", "4e", 0.301, 0.5787, 0.4814], ["N", "4e", 0.4353, 0.6791, 0.5528], ["H", "4e", 0.1479, 0.168, 0.6059], ["H", "4e", 0.183, 0.6166, 0.4], ["H", "4e", 0.193, 0.5694, 0.0216], ["H", "4e", 0.3357, 0.062, 0.5082], ["H", "4e", 0.3673, 0.5053, 0.4538], ["H", "4e", 0.4573, 0.7444, 0.4656]]}}, "notes_on_the_results": {"notes": ["DFT reaches this structure both by itself and after a learned potential has taken the relaxation's first steps. No distortion of lower symmetry was looked for, except any that an order of spins or orbitals brings, so the crystal may be unstable against one.", "Through its 5 O and 2 N, Ca shares an edge with 1 Ca, and corners with 5 C. Through its 2 O and 1 N, C1 shares corners with 3 Ca. Through its 2 O and 1 N, C2 shares corners with 2 Ca.", "The relaxed crystal is itself among the listed phases, one from the Materials Project, and the Materials Project or the COD lists a sample in its space group.", "No moments survive from a start with parallel spins.", "The band gap is indirect, from the zone-boundary point k = (0.5, 0, 0) to Γ. The least direct gap lies at Γ. Here k is in the reciprocal axes of the conventional cell."]}, "run_times": {"relaxation_and_ground_state": ["The learned potential PET-MAD, first guess at the structure, which DFT may not use (68 atoms): 42 s on 4 vCPUs (AMD EPYC).", "r²SCAN+rVV10 single point, 3 runs (68 atoms): from 16 s (16 k-points, spin-polarised) to 24 s (72 k-points) on 16 vCPUs (AMD EPYC), summing to 56 s.", "r²SCAN+rVV10 relaxation, 2 runs (68 atoms, 9 steps): 19 s (12 k-points) and 28 s (16 k-points) on 16 vCPUs (AMD EPYC).", "r²SCAN+rVV10 single point with band energies, 3 runs (68 atoms, 20 k-points): from 16 s (bands at 20 k-points) to 39 s (bands at 69 k-points) on 16 vCPUs (AMD EPYC), summing to 71 s.", "Together these used 49 vCPU-minutes."]}}